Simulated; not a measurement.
{"formula": "Zr6MnTe2", "space_group": "P-62m", "property": "plasma frequency and Fermi velocity", "method": {"name": "r²SCAN", "program": "The DFT code and BoltzTraP2 26.3.1", "known_error": "In our tests on 28 metals, its plasma frequencies missed the measured ones by 13% in the median and were mostly too high, most of all in the magnets Fe and FeSn, at 1.7 and 2.6 times the measured."}, "notes": ["BoltzTraP2 interpolated the bands from 120 irreducible k-points. The sums over the Fermi surface are at 300 K, without spin–orbit coupling. The plasma frequency is Drude's, unscreened. All electrons are taken to have one mean free path λ, which isn't calculated. Correlations that make electrons heavier are left out.", "These are the figures of the magnetic order that is given, and can change much with that order.", "The remaining notes are on the crystal's structure and ground state.", "r²SCAN can give a metal moments that are too large, or that the real one lacks, and can choose the wrong order."], "values": {"plasma_frequency_eV": 2.47, "rms_fermi_velocity_1e5_m_per_s": 2.98, "resistivity_times_mean_free_path_1e-16_ohm_m2": 26.1, "lowest_plasma_frequency_eV": 1.57, "highest_plasma_frequency_eV": 3.65, "resistivity_times_mean_free_path_along_best_axis_1e-16_ohm_m2": 12.6, "resistivity_times_mean_free_path_along_worst_axis_1e-16_ohm_m2": 55.9, "spin_polarisation_of_current_percent": 35}, "structure": {"cell": {"a": 7.752, "c": 3.738}, "sites": [["Zr", "3f", 0.4085, 0, 0], ["Zr", "3g", 0.7588, 0, 0.5], ["Mn", "1a", 0, 0, 0], ["Te", "2d", "1/3", "2/3", 0.5]], "relaxed_in": "r²SCAN", "starting_structure": "a calculated one from the Materials Project"}, "ground_state": {"method": "r²SCAN", "program": "dft", "energy_above_hull_meV_per_atom": 0, "magnetic_order": "ferromagnetic"}, "notes_on_the_results": {"notes": ["The plasma frequency is 1.57 eV in the ab plane and 3.65 along c, with a root mean square of 2.47.", "The resistivity times λ is 55.9 × 10⁻¹⁶ Ω m² in the ab plane and 12.6 along c, with a harmonic mean of 26.1.", "The mean plasma frequency is 2.03 eV for the majority spin and 1.41 eV for the minority spin, which add in squares. In these sums the two spins have 0.26 and 0.31 states per eV and atom, with root-mean-square velocities of 3.60 and 2.31 × 10⁵ m/s. With one relaxation time, the current's spin polarisation is 35%, in favour of the majority spin."]}, "run_times": {"this_property": ["r²SCAN single point with band energies, 3 runs (9 atoms, 624 k-points, spin-polarised): from 22 s (bands at 49 k-points) to 49 s (bands at 320 k-points) on 16 vCPUs (AMD EPYC), summing to 1.7 min.", "BoltzTraP2, band interpolation and Boltzmann transport, 2 runs (9 atoms, 15 bands): 4 s (49 irreducible k-points) and 6 s (120 irreducible k-points) on 4 vCPUs (AMD EPYC).", "Together these used 28 vCPU-minutes."]}}